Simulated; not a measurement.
{"formula": "PbCrSbO6", "space_group": "P-31c", "property": "band gap", "method": {"name": "HSE06, without phonons or spin–orbit coupling, but for the values that name the coupling", "program": "dft", "known_error": "In our tests on 44 magnetic insulators of 3d metals, HSE06 missed the measured gap, mostly an edge of absorption, by 0.7 eV on average, and was usually too wide."}, "notes": ["Whether the gap is direct is judged in the zone of the magnetic cell, which is twice as large as the crystal's primitive cell and folds its bands.", "HSE06 can hold up moments and open a false gap in a compound that is really a metal, as many with one d electron or a mixed valence are.", "That is with the moments along c, and is only an estimate, since a magnet's band edges may be other states in the two methods.", "The remaining notes are on the crystal's structure and ground state.", "r²SCAN+U can choose the wrong magnetic order, or give one to a crystal that really has none."], "caution": "The crystal's structure or ground state is in some doubt; see the notes after the results.", "values": {"band_gap_eV": 1.22, "gap_type": "indirect", "least_direct_gap_eV": 1.36, "band_gap_with_spin_orbit_eV": 1.24, "sizes_of_the_largest_moments_within_atomic_spheres_μB": {"Cr": 2.42}}, "structure": {"cell": {"a": 5.164, "c": 9.184}, "sites": [["Pb", "2b", 0, 0, 0], ["Cr", "2c", "1/3", "2/3", 0.25], ["Sb", "2d", "2/3", "1/3", 0.25], ["O", "12i", 0.0011, 0.3558, 0.1339]], "relaxed_in": "r²SCAN+U (U = 1 eV on Cr)", "starting_structure": "a calculated one from the Alexandria database"}, "ground_state": {"method": "r²SCAN+U", "program": "dft", "energy_above_hull_meV_per_atom": 79, "band_gap_eV": 0.16, "band_gap_with_spin_orbit_eV": 0.18, "magnetic_order": "antiferromagnetic"}, "notes_on_the_results": {"notes": ["The gap with spin–orbit coupling is HSE06's, plus the 0.02 eV that the coupling adds to the gap in r²SCAN+U on this structure.", "The coupling changes the ground state's gap by at most a third, and on average narrows its direct gaps by under a third of the least one, so the bands are taken not to be inverted by it.", "The remaining notes are on the crystal's structure and ground state.", "The ground state's band edges weren't searched for again with spin–orbit coupling, so its gap with that may be too wide."]}, "run_times": {"this_property": ["HSE06 single point with band energies, 2 runs (36 atoms, 16 k-points, bands at 5 k-points, spin-polarised): 62 s to 2.1 min each on 16 vCPUs."]}}